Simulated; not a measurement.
{"formula": "Hf2CAs", "space_group": "R3m", "property": "electric field gradients and quadrupole couplings", "method": {"name": "r²SCAN", "program": "dft", "known_error": "In our tests on 74 crystals, 83 quadrupole couplings of various elements lay typically 10% from the measured ones, and within 25% four times in five, though small ones can be far off."}, "notes": ["The gradients are for atoms at rest. Vzz is the tensor's principal value of largest size. A coupling is the size of eQVzz/h, for the isotope's tabulated quadrupole moment Q (Stone, IAEA, INDC(NDS)-0833, 2021). A site's number counts its element's sites in the structure's order.", "Spin–orbit coupling is left out, which can move the gradients at and beside Hf. In our tests it moved some heavy elements' by next to nothing, and Bi's in Bi₂Se₃ by over half."], "caution": "Some of these results are doubtful; see the notes after them.", "structure": {"cell": {"a": 3.428, "c": 18.698}, "sites": [["Hf", "3a", 0, 0, 0], ["Hf", "3a", 0, 0, 0.2007], ["C", "3a", 0, 0, 0.5963], ["As", "3a", 0, 0, 0.7665]], "relaxed_in": "r²SCAN", "starting_structure": "a calculated one from the Alexandria database"}, "values": {"sites": {"Hf1": {"Vzz_1e21_V_per_m2": -4.76, "asymmetry": 0.0, "isotope": "177Hf", "quadrupole_coupling_size_MHz": 388, "highest_NQR_line_MHz": 83.2}, "Hf2": {"Vzz_1e21_V_per_m2": 2.75, "asymmetry": 0.0, "isotope": "177Hf", "quadrupole_coupling_size_MHz": 224, "highest_NQR_line_MHz": 48.1}, "C": {"Vzz_1e21_V_per_m2": 0.08, "asymmetry": 0.0}, "As": {"Vzz_1e21_V_per_m2": -1.83, "asymmetry": 0.0, "Vzz_axis": "along c", "isotope": "75As", "quadrupole_coupling_size_MHz": 13.7, "highest_NQR_line_MHz": 6.87}}}, "ground_state": {"method": "r²SCAN", "program": "dft", "energy_above_hull_meV_per_atom": 82, "magnetic_order": "none"}, "notes_on_the_results": {"notes": ["By Löwdin's projections, As's p orbital along the axis of Vzz holds 1.31 electrons, and the two across it 1.27 each on average. These counts move charge from anions to cations, so they compare only between sites with like neighbours, and to about 0.03 electron. In our tests an imbalance of under 0.2 electron followed the gradient poorly.", "At Hf1, Hf2 and C, a coarser mesh of k-points may change the gradient by up to a quarter, or by 0.04 × 10²¹ V/m² where it is small.", "The remaining notes are on the crystal's structure and ground state.", "Another structure of this formula, one from Alexandria in space group P6_3/mmc, lies 62 meV per atom below the crystal."]}, "run_times": {"this_property": ["r²SCAN single point with electric field gradients (4 atoms, 17,150 k-points): 25 s on 16 vCPUs (AMD EPYC).", "r²SCAN single point with electric field gradients (4 atoms, 6,912 k-points): 90 s on 4 vCPUs (Intel Xeon).", "r²SCAN single point (4 atoms, 4,000 k-points): 69 s on 4 vCPUs (Intel Xeon).", "Together these used 17 vCPU-minutes."]}}